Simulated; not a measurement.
{"material": "amorphous Ti₀.₆Ga₀.₄O₁.₈ on GaN", "family": "amorphous insulators on GaN and silicon carbide", "design": {"channel": "GaN", "host": "Ti", "guest": "Ga", "share": 0.4, "nitrogen": 0}, "what": "one cell of amorphous Ti₀.₆Ga₀.₄O₁.₈", "formula": "Ga16Ti24O72", "method": "Quenched from the melt with the learned potential PET-MAD, which also gave the vibrations, and relaxed with its cell in r²SCAN (our DFT code). The gap with vibrations is from one snapshot, so its difference from the gap at rest is noisy. A gap is at Γ. It passes over one filled level for every 20 anions, and up to as many empty ones that are spread over fewer than ten atoms. The optical permittivity is from r²SCAN in VASP.", "check_against_measurements": {"summary": "Barriers for holes were compared with 18 photoemission values from three groups, mostly of simple oxides on GaN. A change of insulator within one group's values was 0.63 eV off, against 1.03 eV for predicting no change, but among the metal oxides alone it was hardly better than predicting no change. Barriers for electrons failed the same check (1.6 eV off, no better than no change), and oxynitrides, the interface's own dipole and the other properties are unchecked.", "properties": {"barrier for holes": {"bar": "missed, with an error in a change of 0.63 eV, where 0.5 was allowed and predicting no change gives 1.03", "least_change_taken_as_resolved": "0.65 eV"}}, "failed": {"barrier for electrons": "an error in a change of 1.63 eV, against a bar of 0.50 and 1.60 for predicting no change"}}, "caveats": ["The hybrid's gaps of these glasses can miss those of real films by about 2 eV either way. Silica's is 9.9 eV against a measured 8.9 (Afanas'ev and Stesmans, 2000), and MgO's barriers on GaN are 2.3 eV for holes and 0.1 for electrons, against a measured 1.2 and 2.8 (Supardan and colleagues, 2019)."], "caution": "Some of these results are doubtful; see the notes after them.", "quench_ps": 14.7, "partly_crystallised": false, "density_g_cm3": 3.839, "optical_permittivity_zz": 4.047, "gap_ev": {"r2scan": 3.374, "hse06": 4.613, "dielectric_dependent_pbe0": 5.352, "dielectric_dependent_pbe0_with_vibrations": 5.085}, "cations": {"Ga": {"anions_around": 4.438, "median_bond_angstrom": 1.878}, "Ti": {"anions_around": 5.25, "median_bond_angstrom": 1.923}}, "largest_force_left_ev_angstrom": 0.04, "structure_from_learned_potential": {"lattice_angstrom": [[11.397, 0.0, 0.0], [0.0, 11.397, 0.0], [0.0, 0.0, 11.397]], "sites_fractional": [["O", 0.7212, 0.7916, 0.8926], ["O", 0.9354, 0.8985, 0.0927], ["O", 0.0807, 0.5962, 0.0392], ["Ti", 0.2311, 0.5376, 0.0261], ["Ga", 0.5793, 0.3233, 0.7764], ["O", 0.5847, 0.1609, 0.7455], ["O", 0.0871, 0.0496, 0.2162], ["Ti", 0.6263, 0.0328, 0.3282], ["Ga", 0.5543, 0.8185, 0.9031], ["O", 0.4672, 0.698, 0.795], ["Ga", 0.9633, 0.2693, 0.0779], ["O", 0.162, 0.7941, 0.2018], ["O", 0.9298, 0.9653, 0.8325], ["Ga", 0.8101, 0.4784, 0.7561], ["Ga", 0.5019, 0.0406, 0.8078], ["Ga", 0.9437, 0.5341, 0.9791], ["Ti", 0.6121, 0.5084, 0.276], ["O", 0.8692, 0.73, 0.4772], ["Ti", 0.7094, 0.4199, 0.9952], ["O", 0.5778, 0.3276, 0.9871], ["O", 0.6494, 0.1723, 0.4244], ["O", 0.8096, 0.3367, 0.4333], ["Ti", 0.863, 0.8836, 0.494], ["Ti", 0.2673, 0.8198, 0.034], ["O", 0.8713, 0.3977, 0.0327], ["O", 0.6904, 0.933, 0.4431], ["O", 0.8851, 0.1765, 0.6627], ["Ga", 0.3178, 0.3927, 0.2651], ["O", 0.6716, 0.5384, 0.1148], ["O", 0.4727, 0.4175, 0.2225], ["O", 0.5156, 0.3089, 0.6087], ["O", 0.767, 0.0824, 0.2591], ["O", 0.6862, 0.3378, 0.2098], ["O", 0.3729, 0.8515, 0.9206], ["O", 0.3102, 0.3947, 0.4257], ["Ti", 0.2575, 0.2588, 0.0298], ["Ti", 0.7731, 0.248, 0.3079], ["O", 0.1095, 0.3176, 0.0388], ["O", 0.2979, 0.2574, 0.1822], ["O", 0.0767, 0.317, 0.5478], ["O", 0.9258, 0.1305, 0.0084], ["Ga", 0.846, 0.68, 0.3279], ["O", 0.979, 0.9336, 0.5834], ["O", 0.9279, 0.1459, 0.4294], ["O", 0.8803, 0.6729, 0.0415], ["O", 0.3269, 0.4051, 0.9976], ["Ti", 0.4137, 0.7061, 0.4643], ["Ti", 0.5801, 0.7767, 0.2185], ["O", 0.5689, 0.9349, 0.1994], ["O", 0.5871, 0.4391, 0.4283], ["Ti", 0.0006, 0.0008, 0.9777], ["O", 0.5074, 0.0168, 0.5709], ["O", 0.9181, 0.2424, 0.2286], ["O", 0.1043, 0.5647, 0.6219], ["O", 0.5223, 0.639, 0.3054], ["Ga", 0.8411, 0.8297, 0.7903], ["Ga", 0.7198, 0.6757, 0.0163], ["O", 0.5422, 0.1434, 0.1679], ["Ga", 0.9746, 0.0469, 0.6926], ["O", 0.373, 0.1321, 0.9931], ["O", 0.55, 0.8947, 0.7504], ["Ti", 0.9382, 0.0674, 0.2949], ["O", 0.1501, 0.071, 0.953], ["O", 0.3473, 0.0049, 0.7613], ["O", 0.3661, 0.8201, 0.5764], ["O", 0.2268, 0.5129, 0.2019], ["O", 0.3241, 0.944, 0.1402], ["O", 0.6821, 0.535, 0.6552], ["O", 0.4594, 0.0663, 0.3609], ["O", 0.1159, 0.8323, 0.9854], ["Ti", 0.1506, 0.6211, 0.3015], ["Ti", 0.616, 0.8794, 0.5968], ["Ti", 0.1988, 0.9472, 0.2515], ["Ti", 0.3506, 0.8163, 0.7476], ["O", 0.4765, 0.4504, 0.7883], ["O", 0.272, 0.2619, 0.836], ["Ga", 0.5391, 0.6026, 0.6868], ["Ti", 0.9211, 0.2745, 0.5476], ["O", 0.9902, 0.6738, 0.2532], ["Ga", 0.5715, 0.1655, 0.5671], ["O", 0.5534, 0.9873, 0.9555], ["Ga", 0.5372, 0.2967, 0.1392], ["O", 0.2398, 0.9653, 0.4009], ["O", 0.2086, 0.5324, 0.8533], ["O", 0.9616, 0.5111, 0.8223], ["Ga", 0.4459, 0.4167, 0.5122], ["Ti", 0.2306, 0.1056, 0.8179], ["O", 0.9236, 0.9203, 0.3457], ["Ti", 0.3942, 0.9615, 0.4506], ["O", 0.7292, 0.3533, 0.8276], ["O", 0.7322, 0.5533, 0.9021], ["O", 0.2149, 0.7494, 0.7575], ["O", 0.2757, 0.6741, 0.3927], ["O", 0.2838, 0.4121, 0.6492], ["O", 0.7583, 0.5484, 0.358], ["O", 0.5708, 0.7452, 0.0551], ["Ti", 0.1667, 0.4413, 0.5332], ["O", 0.5794, 0.7335, 0.5656], ["O", 0.4649, 0.8371, 0.3726], ["O", 0.9621, 0.7298, 0.7631], ["Ti", 0.0842, 0.6316, 0.7582], ["Ti", 0.3155, 0.4169, 0.8028], ["Ga", 0.7374, 0.4732, 0.5056], ["O", 0.1248, 0.0965, 0.7107], ["O", 0.4329, 0.571, 0.563], ["O", 0.7669, 0.8797, 0.6522], ["Ti", 0.0094, 0.7616, 0.1043], ["O", 0.7319, 0.7557, 0.2368], ["O", 0.8619, 0.4229, 0.6111], ["O", 0.1004, 0.5146, 0.398], ["O", 0.3137, 0.6674, 0.0465], ["Ti", 0.4633, 0.0364, 0.0825]]}, "structure_after_r2scan": {"lattice_angstrom": [[10.98, 0.068, 0.023], [0.068, 12.076, -0.033], [0.023, -0.033, 11.144]], "sites_fractional": [["O", 0.7121, 0.7762, 0.8774], ["O", 0.9295, 0.8991, 0.0757], ["O", 0.0806, 0.5694, 0.0839], ["Ti", 0.2394, 0.5551, 0.0269], ["Ga", 0.5812, 0.3082, 0.7801], ["O", 0.5866, 0.1547, 0.7418], ["O", 0.0993, 0.0666, 0.2081], ["Ti", 0.6302, 0.0393, 0.3128], ["Ga", 0.5474, 0.824, 0.899], ["O", 0.4775, 0.6906, 0.7819], ["Ga", 0.9617, 0.2663, 0.0763], ["O", 0.1468, 0.8228, 0.172], ["O", 0.906, 0.9587, 0.8316], ["Ga", 0.8058, 0.4761, 0.7682], ["Ga", 0.4996, 0.0349, 0.7892], ["Ga", 0.9451, 0.5308, 0.9984], ["Ti", 0.6148, 0.5226, 0.2844], ["O", 0.8831, 0.7563, 0.4814], ["Ti", 0.7003, 0.4127, 0.0095], ["O", 0.5688, 0.323, 0.9997], ["O", 0.6413, 0.1738, 0.4131], ["O", 0.8112, 0.3352, 0.4356], ["Ti", 0.8778, 0.9021, 0.4887], ["Ti", 0.2431, 0.8251, 0.0124], ["O", 0.8761, 0.3948, 0.0358], ["O", 0.6964, 0.9455, 0.4336], ["O", 0.871, 0.1766, 0.6664], ["Ga", 0.3344, 0.406, 0.2723], ["O", 0.6714, 0.5377, 0.1217], ["O", 0.494, 0.4266, 0.233], ["O", 0.5297, 0.3099, 0.6089], ["O", 0.7784, 0.0898, 0.2525], ["O", 0.6968, 0.3312, 0.1995], ["O", 0.3624, 0.8465, 0.8932], ["O", 0.3139, 0.4005, 0.4319], ["Ti", 0.2786, 0.2771, 0.0353], ["Ti", 0.7751, 0.2484, 0.3081], ["O", 0.1231, 0.2918, 0.0593], ["O", 0.3512, 0.2741, 0.1877], ["O", 0.0823, 0.3114, 0.5551], ["O", 0.9317, 0.1332, 0.0066], ["Ga", 0.8459, 0.6866, 0.3434], ["O", 0.9902, 0.9558, 0.5879], ["O", 0.9319, 0.1511, 0.4352], ["O", 0.8714, 0.6668, 0.0437], ["O", 0.3274, 0.4213, 0.0011], ["Ti", 0.4057, 0.7043, 0.4434], ["Ti", 0.5731, 0.7843, 0.2193], ["O", 0.5808, 0.9356, 0.1886], ["O", 0.59, 0.4523, 0.4404], ["Ti", 0.991, 0.002, 0.9688], ["O", 0.5031, 0.0237, 0.5651], ["O", 0.9278, 0.244, 0.233], ["O", 0.0909, 0.5491, 0.6214], ["O", 0.5154, 0.6448, 0.3081], ["Ga", 0.837, 0.8254, 0.7813], ["Ga", 0.7068, 0.6642, 0.0047], ["O", 0.5553, 0.1384, 0.1623], ["Ga", 0.9593, 0.0541, 0.7062], ["O", 0.3465, 0.1271, 0.0085], ["O", 0.5391, 0.8921, 0.7392], ["Ti", 0.9504, 0.0808, 0.2959], ["O", 0.1616, 0.9813, 0.9652], ["O", 0.335, 0.0393, 0.7601], ["O", 0.3717, 0.8219, 0.5641], ["O", 0.2561, 0.5209, 0.2032], ["O", 0.3358, 0.9343, 0.1313], ["O", 0.6969, 0.5458, 0.6544], ["O", 0.4532, 0.0505, 0.3439], ["O", 0.0959, 0.7645, 0.9624], ["Ti", 0.1385, 0.6035, 0.2914], ["Ti", 0.6178, 0.8883, 0.5816], ["Ti", 0.2001, 0.9539, 0.2361], ["Ti", 0.3538, 0.7885, 0.7325], ["O", 0.4703, 0.4222, 0.8038], ["O", 0.2704, 0.2632, 0.8549], ["Ga", 0.5652, 0.634, 0.6561], ["Ti", 0.9203, 0.2719, 0.5559], ["O", 0.9914, 0.6874, 0.2593], ["Ga", 0.5683, 0.1671, 0.5633], ["O", 0.5403, 0.9852, 0.9472], ["Ga", 0.5304, 0.2889, 0.1574], ["O", 0.2316, 0.958, 0.3948], ["O", 0.204, 0.5361, 0.8603], ["O", 0.9581, 0.5214, 0.8353], ["Ga", 0.4449, 0.4273, 0.5355], ["Ti", 0.2318, 0.0998, 0.8624], ["O", 0.9427, 0.9374, 0.3401], ["Ti", 0.3887, 0.9551, 0.4432], ["O", 0.7293, 0.351, 0.8378], ["O", 0.7169, 0.5399, 0.907], ["O", 0.214, 0.7256, 0.7363], ["O", 0.2592, 0.6753, 0.3835], ["O", 0.2934, 0.4188, 0.6476], ["O", 0.7716, 0.5542, 0.369], ["O", 0.5664, 0.7473, 0.0526], ["Ti", 0.1629, 0.4361, 0.5346], ["O", 0.5997, 0.746, 0.5456], ["O", 0.458, 0.8353, 0.3562], ["O", 0.9537, 0.7252, 0.7435], ["Ti", 0.0758, 0.6275, 0.7563], ["Ti", 0.311, 0.4105, 0.8137], ["Ga", 0.7475, 0.4686, 0.5098], ["O", 0.0849, 0.1076, 0.7968], ["O", 0.4366, 0.5865, 0.5556], ["O", 0.7671, 0.8947, 0.6469], ["Ti", 0.9963, 0.7645, 0.0977], ["O", 0.7251, 0.7546, 0.2508], ["O", 0.8623, 0.4101, 0.6245], ["O", 0.0952, 0.4995, 0.3874], ["O", 0.3098, 0.6874, 0.0456], ["Ti", 0.4655, 0.0331, 0.0866]]}, "notes_on_the_results": {"known_limit": "Against 12 measured cases on GaN and SiC, ten of this method's conduction edges were within about 0.8 eV, as often high as low. MgO's was about 3 eV too low, and that of an oxide of Al and Ti 1.5 eV too high. So a change in the barrier for electrons between insulators was no better than predicting none. "}, "run_times": ["r²SCAN and HSE06 on the channel's crystal in our DFT code (4 atoms): 11 s on 16 vCPUs (Intel Xeon).", "melt, quench and vibrations of the glass with PET-MAD, 6 runs (112 atoms): 2,426 to 2,593 s each on 4 vCPUs (AMD EPYC).", "r²SCAN relaxation of the glass in our DFT code, 6 runs (112 atoms): 169 to 519 s each on 16 vCPUs (AMD EPYC).", "levels of the glass in our DFT code, once with HSE06 and twice with dielectric-dependent PBE0, 6 runs (112 atoms): 354 to 638 s each on 16 vCPUs (AMD EPYC).", "melt and quench of the insulator on the channel with PET-MAD, 10 runs (289 atoms): 743 to 1,578 s each on 16 vCPUs (AMD EPYC, Intel Xeon).", "r²SCAN relaxation of the stack in our DFT code, 10 runs (379 atoms): 341 to 715 s each on 16 vCPUs (AMD EPYC)."]}